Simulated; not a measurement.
{"film": "amorphous Ga–Zn oxide (Ga:Zn = 5:1)", "defect": "one added H", "series": "Added H atoms in amorphous Ga–Zn oxide (Ga:Zn = 5:1), from site to site", "method": "Plane-wave PAW DFT in our DFT code, at the one k-point (¼, ¼, ¼) and at the film's own fixed lattice. r²SCAN found the structures, with the middle of a smooth cutoff at 330 eV in the searches and then at 540 eV. HSE06, DD-PBE0 and HISS are single points at those structures, at 510 eV. DD-PBE0 has 1/ε∞ = 0.309 of exact exchange, by the film's calculated ε∞, and HISS is a double range-separated hybrid. An even number of electrons was relaxed without spin, and then tested for a lower magnetic state in r²SCAN, but in the hybrids only at saddles with a narrow gap. \"HSE06, relaxed\" is no single point, but has each structure converged again in HSE06. At each charge DFT relaxed starting structures about the site, and for a full shell that stayed there a learned potential proposed more. The lowest form at the site was taken, which needn't be the lowest in the cell. Where hops were searched, it then settled, step by step, into any lower minimum that it reaches with its electrons kept, either over less than 0.2 eV or, if that minimum is no hop away, by a way no higher than its lowest hop. Values are for the settled form unless they say otherwise. H was searched throughout one sphere, of radius 3.5 Å about an O, so its forms lie at different places. At +1 it's a hydroxyl. At −1 it was searched as H⁻ on metal, and separately as a hydroxyl beside two electrons that metals trap within 4.2 Å of the H, and a level takes the lower of those in each method unless it says otherwise. That second search mostly began by drawing two metals together as the O between them made way. It had no learned potential, hops or settling, so how fast its form arises is unknown, and charge 0 wasn't started from it. A hop moves an O or H by over 1.5 Å to another site, or changes what an H is bonded to. It keeps any trapped electrons at every minimum and saddle on its way, and in r²SCAN has a barrier back of at least 0.15 eV. Its barrier is r²SCAN's highest saddle over the start, with no zero-point energy or correction for images. Where it has several, those within 0.1 eV of that one were tested too, and some lower ones, as where its prefactor is large. Its rate adds the waiting time over any of them that lengthens the wait by a quarter or more in some method. An untested one may still be the slowest. A rate is along that one way, and counts no time in any minimum but the start. A hop's end may fall further. A single hop may be undone, so these aren't the activation energies of diffusion. Climbing-image nudged elastic bands (NEBs) ran towards the likeliest neighbouring minima. A saddle was sought at each hump, and any that converged was relaxed down both sides, until saddles, or NEBs with no hump, joined the two ends, or a few rounds had run. The lowest hops found are given, with each sort of end in turn. Rates are from harmonic transition-state theory with quantum modes and no thermal expansion, times Skodje and Truhlar's tunnelling factor for a parabolic barrier. A prefactor is one saddle's rate divided by exp(−barrier/kT), so it includes the zero-point energy, which the barrier leaves out. Every method's rate has r²SCAN's prefactor, in which any other mode within 15 cm⁻¹ of zero counts as 15. The modes are the whole cell's, at the lower cutoff. Structures and charges are r²SCAN's. In, Ga and Zn count as bonded to O within 2.65, 2.35 and 2.5 Å, and to H within 2.45, 2.2 and 2.25. A bond to O is broken or made if it passes that by 0.15 Å on both sides. Coordinates are in Å from the O, the vacant site, the H or the middle of two H.", "film's_making": "The film is modelled by 8 cubic, periodic and stoichiometric cells of 174 atoms, with no surface and no hydrogen of their own. A learned potential cooled each from a melt, at 10 K/ps from 1,900 to 700 K, at no pressure. r²SCAN relaxed the cells to zero pressure, though a cube keeps a shear stress of about 1 GPa, and aged them: it put a vacancy (neutral, and +2) or a proton at each O, or a hydride beside each metal atom, relaxed, undid that and relaxed again, and kept any form that was over 0.04 eV lower with no O–O or metal–metal bond. A wider search can still find lower ones. A sputtered or ALD film isn't made so, and its structure may differ.", "known_errors": "At 34 sites r²SCAN's search was repeated with twice the effort and another seed. Of their 50 lowest barriers, 37 stayed within 0.05 eV. The rest moved by a median of 24%, and three several-fold, mostly as the defect began in another form. At the full cutoff and with opposite finite differences, 12 hops' r²SCAN prefactors moved by 0.08 of a decade (root mean square; 20%), but the harmonic approximation itself wasn't tested. Converged again in cells eight times as large, in r²SCAN at the lower cutoff, 61 barriers moved by 0.10 eV (root mean square; 12% of their mean), and most where the defect rearranges the film widely. Nine more had saddles whose filled level lay over r²SCAN's conduction edge or within 0.3 eV of it, and at least four of those ionised. Even with their electrons kept at the defect, the nine fell by 25% on average (17% in HSE06 at those structures), and two by over 75%. At the same structures, 31 r²SCAN barriers differed in VASP by 0.05 eV (root mean square; 6%). Against the RPA at the same structures, 36 barriers of defects with H were on average 12% lower in r²SCAN, and 7 to 8% in HSE06 and DD-PBE0, while HISS's scattered by 12%. For 24 of bare vacancies, the root mean square difference was 5% in HSE06 and DD-PBE0, 10% in r²SCAN and 14% in HISS. ", "lab_check": "We found no measurement of single hops in a film, or of H⁻'s, so only H⁺'s long-range diffusion was tested. For H⁺ in crystalline In₂O₃, HSE06's diffusivity at 450 °C was 6 times the measured one, within our bar of 30 times, but its activation energy was 44% (0.21 eV) too high, which misses our bar of 25%. In amorphous InGaZnO₄, HSE06's diffusivity (a geometric mean of eight cells) was off from four measured ones by a factor of 12 (from the logarithms' root mean square), within the bar of 30, being about 12 times too low at 100 °C and 19 times too high at 400. Its activation energy was 54% (0.44 eV) over the slope through those four, which misses the bar of 25%, and the other methods' were 46 to 68% over. The search was widened after the first comparison, in which HSE06 had a factor of 14 and 61%. The four are from one study, by way of a later paper's figure, of films rich in H whose ratio we took to be 1:1:1, and don't lie on one line: deuterium's slope up to 200 °C is 0.89 eV, and H's from 300 °C is 1.29. In crystalline ZnO, where we set no bar as measured slopes disagree, HSE06's diffusivity at 300 °C was about 85 times two measured ones, which traps may lower. Models of films' anneals and transistors' drift that were built on like calculations have missed their tests against measurements.", "cell": {"atoms": "Ga60 Zn12 O102", "side_Å": 12.86, "film's_density_g/cm³": 5.2}, "site": "cell 7, site 72, an O that was chosen at random, apart from its cell's others", "charges": [{"charge": "+1", "start": {"hydrogen_is": "a hydroxyl", "hydrogen": [{"nearest_O_Å": 1.005, "next_O_Å": 1.61, "between_those_O_Å": 2.57, "nearest_O's_metals": "Ga at 1.96 Å (5 O), Ga at 1.97 Å (5 O)", "Bader_charge_e": 0.62}]}, "search": "31 relaxations at neighbouring places, 64 NEBs and 83 saddles", "hops": [{"hop": "the proton moves to another O", "saddles_on_the_way": 1, "H_moves_Å": [1.83], "film's_change": {"furthest_move": "Ga by 0.69 Å", "move_over_0.5_Å": "1 Ga and 2 O", "bonds_made": "2 Ga–O"}, "saddle": {"its_unstable_mode_moves_most": "H", "hydrogen": [{"nearest_O_Å": 1.008, "next_O_Å": 1.63, "between_those_O_Å": 2.45, "nearest_O's_metals": "Ga at 1.89 Å (4 O), Ga at 1.91 Å (4 O)", "Bader_charge_e": 0.63}], "atoms_within_3.5_Å_of_the_moving_H_xyz": "H 0.00 0.00 0.00; O 0.10 0.57 -0.83; O -1.13 -0.18 1.16; Ga -1.04 1.92 -0.11; Ga -0.58 -0.61 -2.13; Ga -2.43 -1.25 0.36; Ga -0.45 0.69 2.68; O -2.28 -0.84 -1.51; O -0.72 2.42 1.64; O 2.31 -0.90 1.71; O -1.06 -2.88 0.27; O 0.31 -2.22 -2.16; O -0.29 3.20 -1.25", "imaginary_wavenumber_cm⁻¹": 126}, "end": {"hydrogen_is": "a hydroxyl", "hydrogen": [{"nearest_O_Å": 0.971, "next_O_Å": 2.5, "between_those_O_Å": 2.68, "nearest_O's_metals": "Ga at 1.94 Å (5 O), Ga at 2.02 Å (5 O)", "Bader_charge_e": 0.61}]}, "end_over_the_start_eV": {"r²SCAN": 0.14, "HSE06": 0.25, "DD-PBE0": 0.31, "HISS": 0.48, "HSE06, relaxed": 0.25}, "barrier_eV": {"r²SCAN": 0.33, "HSE06": 0.36, "DD-PBE0": 0.38, "HISS": 0.44, "HSE06, relaxed": 0.36}, "barrier's_range_across_methods": {"eV": 0.1, "percent_of_their_mean": 28}, "zero-point_change_eV": -0.03, "rates": {"100 °C": {"prefactor_THz": 4.4, "log10_of_the_rate_per_second": {"r²SCAN": 8.2, "HSE06": 7.8, "DD-PBE0": 7.5, "HISS": 6.8, "HSE06, relaxed": 7.7}, "range_in_decades": 1.4, "H's_rate_over_D's": 1.1}, "250 °C": {"prefactor_THz": 3.9, "log10_of_the_rate_per_second": {"r²SCAN": 9.4, "HSE06": 9.1, "DD-PBE0": 8.9, "HISS": 8.4, "HSE06, relaxed": 9.1}, "range_in_decades": 1.0, "H's_rate_over_D's": 1.1}, "400 °C": {"prefactor_THz": 3.6, "log10_of_the_rate_per_second": {"r²SCAN": 10.1, "HSE06": 9.9, "DD-PBE0": 9.7, "HISS": 9.3, "HSE06, relaxed": 9.8}, "range_in_decades": 0.8, "H's_rate_over_D's": 1.1}}, "notes": ["In HISS there is little or no barrier back, so the end wouldn't last."]}, {"hop": "the proton moves to another O", "saddles_on_the_way": 2, "H_moves_Å": [4.13], "film's_change": {"furthest_move": "O by 0.85 Å", "move_over_0.5_Å": "2 O", "bonds_made": "2 Ga–O"}, "saddle": {"its_unstable_mode_moves_most": "H", "hydrogen": [{"nearest_O_Å": 1.17, "next_O_Å": 1.26, "between_those_O_Å": 2.41, "nearest_O's_metals": "Ga at 1.86 Å (4 O), Ga at 1.89 Å (5 O)", "Bader_charge_e": 0.62}], "atoms_within_3.5_Å_of_the_moving_H_xyz": "H 0.00 0.00 0.00; O 0.75 0.66 -0.60; O -1.03 -0.59 0.44; Ga 0.09 -0.10 -2.20; Ga 0.20 2.20 0.30; O -1.61 2.00 0.33; Ga -1.70 -1.89 -0.63; Ga -2.29 0.44 1.36; O 0.77 1.70 1.99; O 1.24 -1.78 -1.74; O -1.14 -1.50 -2.37; O -1.07 1.34 -2.75; Ga 2.81 -1.66 -0.87; O 2.80 -1.84 0.98", "imaginary_wavenumber_cm⁻¹": 582}, "end": {"hydrogen_is": "a hydroxyl", "hydrogen": [{"nearest_O_Å": 0.969, "next_O_Å": 2.38, "between_those_O_Å": 2.73, "nearest_O's_metals": "Ga at 1.94 Å (4 O), Ga at 2.03 Å (6 O), Ga at 2.20 Å (5 O)", "Bader_charge_e": 0.6}]}, "end_over_the_start_eV": {"r²SCAN": 0.23, "HSE06": 0.31, "DD-PBE0": 0.36, "HISS": 0.49, "HSE06, relaxed": 0.32}, "barrier_eV": {"r²SCAN": 0.69, "HSE06": 0.71, "DD-PBE0": 0.75, "HISS": 0.84, "HSE06, relaxed": 0.71}, "barrier's_range_across_methods": {"eV": 0.15, "percent_of_their_mean": 20}, "zero-point_change_eV": -0.12, "rates": {"100 °C": {"prefactor_THz": 72.0, "log10_of_the_rate_per_second": {"r²SCAN": 4.6, "HSE06": 4.3, "DD-PBE0": 3.7, "HISS": 2.6, "HSE06, relaxed": 4.2}, "range_in_decades": 2.0, "H's_rate_over_D's": 3.2}, "250 °C": {"prefactor_THz": 26.0, "log10_of_the_rate_per_second": {"r²SCAN": 6.8, "HSE06": 6.6, "DD-PBE0": 6.2, "HISS": 5.4, "HSE06, relaxed": 6.5}, "range_in_decades": 1.4, "H's_rate_over_D's": 2.3}, "400 °C": {"prefactor_THz": 16.0, "log10_of_the_rate_per_second": {"r²SCAN": 8.0, "HSE06": 7.9, "DD-PBE0": 7.6, "HISS": 6.9, "HSE06, relaxed": 7.9}, "range_in_decades": 1.1, "H's_rate_over_D's": 1.9}}}, {"hop": "the proton moves to another O", "saddles_on_the_way": 1, "H_moves_Å": [3.63], "film's_change": {"furthest_move": "O by 0.78 Å", "move_over_0.5_Å": "2 O", "bonds_made": "2 Ga–O"}, "saddle": {"its_unstable_mode_moves_most": "H", "hydrogen": [{"nearest_O_Å": 1.223, "next_O_Å": 1.25, "between_those_O_Å": 2.45, "nearest_O's_metals": "Ga at 1.81 Å (4 O), Ga at 1.87 Å (4 O)", "Bader_charge_e": 0.62}], "atoms_within_3.5_Å_of_the_moving_H_xyz": "H 0.00 0.00 0.00; O 1.17 -0.14 -0.32; O -1.24 -0.05 0.10; Ga -1.24 -0.72 -1.62; Ga -1.66 -1.00 1.66; O -0.02 -0.72 2.46; Ga 1.58 -1.93 -0.69; O -0.59 0.77 -2.41; Ga 2.38 1.05 0.30; O -0.13 -2.19 -1.47; Ga 0.39 1.08 2.66; O 1.47 2.07 1.56", "imaginary_wavenumber_cm⁻¹": 884}, "end": {"hydrogen_is": "a hydroxyl", "hydrogen": [{"nearest_O_Å": 1.01, "next_O_Å": 1.57, "between_those_O_Å": 2.57, "nearest_O's_metals": "Ga at 1.83 Å (4 O), Ga at 1.91 Å (4 O)", "Bader_charge_e": 0.65}]}, "end_over_the_start_eV": {"r²SCAN": -0.01, "HSE06": 0.06, "DD-PBE0": 0.1, "HISS": 0.18, "HSE06, relaxed": 0.06}, "barrier_eV": {"r²SCAN": 0.81, "HSE06": 0.87, "DD-PBE0": 0.9, "HISS": 0.99, "HSE06, relaxed": 0.87}, "barrier's_range_across_methods": {"eV": 0.18, "percent_of_their_mean": 20}, "zero-point_change_eV": -0.12, "rates": {"100 °C": {"prefactor_THz": 74.0, "log10_of_the_rate_per_second": {"r²SCAN": 2.9, "HSE06": 2.1, "DD-PBE0": 1.7, "HISS": 0.5, "HSE06, relaxed": 2.1}, "range_in_decades": 2.5, "H's_rate_over_D's": 4.1}, "250 °C": {"prefactor_THz": 23.0, "log10_of_the_rate_per_second": {"r²SCAN": 5.6, "HSE06": 5.0, "DD-PBE0": 4.7, "HISS": 3.8, "HSE06, relaxed": 4.9}, "range_in_decades": 1.8, "H's_rate_over_D's": 2.7}, "400 °C": {"prefactor_THz": 13.0, "log10_of_the_rate_per_second": {"r²SCAN": 7.1, "HSE06": 6.6, "DD-PBE0": 6.4, "HISS": 5.7, "HSE06, relaxed": 6.6}, "range_in_decades": 1.4, "H's_rate_over_D's": 2.2}}}]}, {"charge": "−1", "start": {"hydrogen_is": "H on metal", "hydrogen": [{"nearest_O_Å": 2.369, "its_metals": "Ga at 1.55 Å (4 O)", "Bader_charge_e": -0.43}]}, "search": "22 relaxations at neighbouring places, 14 NEBs and 16 saddles", "ionising": "It can give electrons to the conduction band, as it becomes a hydroxyl. In r²SCAN the lowest such way found has its top 1.46 eV over the start. That is only an upper bound, and has no rate, since the band lies well over its true edge at this k-point.", "hops": [{"hop": "H moves among the metals", "saddles_on_the_way": 2, "H_moves_Å": [3.18], "film's_change": {"furthest_move": "O by 0.95 Å", "move_over_0.5_Å": "4 O and 1 Ga", "bonds_broken": "1 Ga–O and 1 Zn–O", "bonds_made": "3 Ga–O"}, "saddle": {"its_unstable_mode_moves_most": "H", "hydrogen": [{"nearest_O_Å": 2.317, "its_metals": "Ga at 1.64 Å (4 O), Ga at 2.12 Å (4 O)", "Bader_charge_e": -0.46}], "atoms_within_3.5_Å_of_the_moving_H_xyz": "H 0.00 0.00 0.00; Ga 0.51 1.38 -0.72; Ga 0.02 -1.71 1.24; O -0.54 -0.30 2.23; O 2.07 0.29 -1.12; O -1.08 -2.29 -0.16; O -0.71 1.08 -2.24; O -0.09 2.48 0.78; Ga -0.10 1.46 2.36; Ga -2.17 -0.02 -2.19; Ga 1.96 -1.19 -2.16; O -3.11 -0.02 -0.61; O 1.65 -2.35 1.83; O 0.46 -2.03 -2.78", "imaginary_wavenumber_cm⁻¹": 78}, "end": {"hydrogen_is": "H on metal", "hydrogen": [{"nearest_O_Å": 2.366, "its_metals": "Ga at 1.57 Å (4 O)", "Bader_charge_e": -0.4}]}, "end_over_the_start_eV": {"r²SCAN": 0.26, "HSE06": 0.26, "DD-PBE0": 0.28, "HISS": 0.34, "HSE06, relaxed": 0.27}, "barrier_eV": {"r²SCAN": 0.43, "HSE06": 0.43, "DD-PBE0": 0.47, "HISS": 0.52, "HSE06, relaxed": 0.45}, "barrier's_range_across_methods": {"eV": 0.1, "percent_of_their_mean": 21}, "zero-point_change_eV": -0.02, "rates": {"100 °C": {"prefactor_THz": 0.56, "log10_of_the_rate_per_second": {"r²SCAN": 6.0, "HSE06": 5.9, "DD-PBE0": 5.4, "HISS": 4.7, "HSE06, relaxed": 5.7}, "range_in_decades": 1.3, "H's_rate_over_D's": 1.2}, "250 °C": {"prefactor_THz": 0.43, "log10_of_the_rate_per_second": {"r²SCAN": 7.5, "HSE06": 7.5, "DD-PBE0": 7.1, "HISS": 6.6, "HSE06, relaxed": 7.3}, "range_in_decades": 0.9, "H's_rate_over_D's": 1.2}, "400 °C": {"prefactor_THz": 0.38, "log10_of_the_rate_per_second": {"r²SCAN": 8.4, "HSE06": 8.3, "DD-PBE0": 8.1, "HISS": 7.7, "HSE06, relaxed": 8.2}, "range_in_decades": 0.7, "H's_rate_over_D's": 1.1}}}, {"hop": "from H on metal to a hydroxyl", "saddles_on_the_way": 1, "H_moves_Å": [1.81], "film's_change": {"furthest_move": "O by 0.75 Å", "move_over_0.5_Å": "3 O and 1 Ga", "bonds_broken": "2 Ga–O and 1 Zn–O", "bonds_made": "1 Zn–O"}, "saddle": {"its_unstable_mode_moves_most": "H", "hydrogen": [{"nearest_O_Å": 1.372, "next_O_Å": 2.84, "between_those_O_Å": 2.85, "nearest_O's_metals": "Ga at 1.79 Å (4 O), Zn at 1.88 Å (5 O)", "its_metals": "Ga at 1.61 Å (3 O)", "Bader_charge_e": 0.07}], "atoms_within_3.5_Å_of_the_moving_H_xyz": "H 0.00 0.00 0.00; O 0.36 -0.52 1.22; Ga -1.37 0.55 -0.64; Ga 0.58 -2.27 0.87; Zn 1.95 0.45 1.51; O 1.63 -2.23 -0.68; O -2.67 -0.70 0.73; O -2.16 1.96 0.27; O -0.77 -1.94 -2.22; O 2.58 1.67 -0.12; Ga 1.04 -1.82 -2.40; O -1.07 -2.99 0.40; O 1.55 -0.12 -2.84; O -2.70 -0.01 -1.86; O 0.25 2.34 -2.35", "imaginary_wavenumber_cm⁻¹": 953}, "end": {"hydrogen_is": "a hydroxyl", "hydrogen": [{"nearest_O_Å": 1.002, "next_O_Å": 2.71, "between_those_O_Å": 2.77, "nearest_O's_metals": "Ga at 1.85 Å (4 O), Zn at 1.94 Å (5 O)", "Bader_charge_e": 0.48}], "trapped_electrons": {"of_the_highest_filled_level": "Ga with 2 O has 33% (and gains 1.04 e)"}}, "end_over_the_start_eV": {"r²SCAN": 1.09, "HSE06": 1.08, "DD-PBE0": 1.15, "HISS": 1.24, "HSE06, relaxed": 1.08}, "barrier_eV": {"r²SCAN": 1.47, "HSE06": 1.59, "DD-PBE0": 1.71, "HISS": 1.87, "HSE06, relaxed": 1.6}, "barrier's_range_across_methods": {"eV": 0.4, "percent_of_their_mean": 24}, "zero-point_change_eV": -0.1, "rates": {"100 °C": {"prefactor_THz": 710.0, "log10_of_the_rate_per_second": {"r²SCAN": -5.1, "HSE06": -6.7, "DD-PBE0": -8.2, "HISS": -10.4, "HSE06, relaxed": -6.8}, "range_in_decades": 5.4, "H's_rate_over_D's": 2.6}, "250 °C": {"prefactor_THz": 300.0, "log10_of_the_rate_per_second": {"r²SCAN": 0.3, "HSE06": -0.9, "DD-PBE0": -2.0, "HISS": -3.6, "HSE06, relaxed": -0.9}, "range_in_decades": 3.8, "H's_rate_over_D's": 1.9}, "400 °C": {"prefactor_THz": 210.0, "log10_of_the_rate_per_second": {"r²SCAN": 3.3, "HSE06": 2.4, "DD-PBE0": 1.5, "HISS": 0.3, "HSE06, relaxed": 2.3}, "range_in_decades": 3.0, "H's_rate_over_D's": 1.7}}, "notes": ["At the end, in r²SCAN, the highest filled level lies over the conduction edge or within 0.3 eV of it, so in a larger cell the band may take its electrons."]}]}], "note_on_the_runs": "A run of rough relaxations has up to four, with the time of all and the steps of the longest.", "run_times": ["rough r²SCAN relaxations of a search, in our DFT code, 16 runs (175 atoms): 103 to 843 s each on 4 vCPUs (AMD EPYC, Intel Xeon).", "rough r²SCAN bands, with their saddles and descents, in our DFT code, 65 runs (175 atoms): 224 to 9,095 s each on 4 vCPUs (AMD EPYC, Intel Xeon).", "rough r²SCAN bands, with their saddles and descents, in our DFT code, 13 runs (175 atoms): 299 to 2,853 s each on 8 vCPUs (AMD EPYC 9755, Intel Xeon).", "r²SCAN saddle search and single point, in our DFT code, 6 runs (175 atoms): 14 to 19 s each on one H100.", "single points in HSE06, DD-PBE0, HISS, with the search for lower states, in our DFT code, 10 runs (175 atoms): 38 to 62 s each on one H100.", "HSE06 saddle search and single point, in our DFT code, 5 runs (175 atoms): 26 to 37 s each on one H100.", "r²SCAN relaxation and single point, in our DFT code, 5 runs (175 atoms): 12 to 19 s each on one H100.", "HSE06 relaxation and single point, in our DFT code, 5 runs (175 atoms): 21 to 26 s each on one H100.", "the whole cell's rough r²SCAN force constants, by finite differences, in our DFT code, 7 runs (175 atoms): 176 to 215 s each on one H100."]}